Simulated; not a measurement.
{"formula": "LiAsF6·H2O", "space_group": "Imma", "property": "Bader charges", "method": {"name": "r²SCAN, with Bader's analysis of the density", "program": "our DFT code", "known_error": "In our tests on over 100 crystals, our DFT code's and VASP's mean charges of an element differed by 0.01 e in the median, and by about 0.3 e at most, in perchlorates, where our DFT code's match a calculation with all the electrons."}, "notes": ["A Bader charge is not an oxidation state: in a salt it's usually smaller, and in an alloy it also counts how the atoms share the space.", "Our own script averages the atoms' charges, and gives any maximum of the density on a bond between two like atoms of a non-metal or metalloid to those atoms.", "The remaining notes are on the crystal's structure and ground state.", "The gap of a halide in r²SCAN is typically 25 to 35% too narrow, by our tests."], "structure": {"cell": {"a": 7.406, "b": 10.491, "c": 6.129}, "sites": [["Li", "4c", 0.25, 0.25, 0.25], ["H", "8h", 0, 0.1766, 0.5143], ["As", "4a", 0, 0, 0], ["O", "4e", 0, 0.25, 0.4181], ["F", "8h", 0, 0.0293, 0.7221], ["F", "16j", 0.1663, 0.1157, 0.035]], "relaxed_in": "r²SCAN", "starting_structure": "a calculated one from the Materials Project"}, "values": {"mean_charges_e": {"Li": 0.92, "H": 0.63, "As": 3.28, "O": -1.24, "F": -0.7}, "mean_basin_volumes_Å3": {"Li": 3.0, "H": 2.2, "As": 5.0, "O": 16.7, "F": 14.3}}, "ground_state": {"method": "r²SCAN", "program": "our DFT code", "energy_above_hull_meV_per_atom": 0, "magnetic_order": "none"}, "notes_on_the_results": {"notes": ["The basins leave out 3% of the cell, where the density is under 0.001 electrons per bohr³."]}, "run_times": {"this_property": ["Our DFT code, r²SCAN single point with Bader charges (22 atoms, 160 k-points): 17 s on 4 vCPUs (AMD EPYC)."]}}